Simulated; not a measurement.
{"formula": "Ba5Ag2In", "space_group": "I4/mcm", "property": "electric field gradients and quadrupole couplings", "method": {"name": "r²SCAN", "program": "dft", "known_error": "In our tests on 74 crystals, none a known magnet or with a U, 83 quadrupole couplings lay typically 10% from the measured ones, but small ones can be far off, and in four salts with nearly degenerate d orbitals Fe's Mössbauer splittings were mostly 1.6 to 3 times too large."}, "notes": ["The gradients are for atoms at rest. Vzz is the tensor's principal value of largest size. A coupling is the size of eQVzz/h, for the isotope's tabulated quadrupole moment Q (Stone, IAEA, INDC(NDS)-0833, 2021). A site's number counts its element's sites in the structure's order.", "Spin–orbit coupling is left out, which can move the gradients at and beside In. In our tests it moved some heavy elements' by next to nothing, and Bi's in Bi₂Se₃ by over half.", "The gradients are those of the magnetic state, whose order, uneven filling of the orbitals or slight distortion can give a site a gradient or an asymmetry that the structure's symmetry forbids. Where it makes a site's atoms differ, the largest is given. An NQR line leaves out the hyperfine field of that order, which would split it."], "caution": "Some of these results are doubtful; see the notes after them.", "structure": {"cell": {"a": 9.094, "c": 16.298}, "sites": [["Ba", "4c", 0, 0, 0], ["Ba", "16l", 0.1721, 0.6721, 0.1433], ["Ag", "8h", 0.387, 0.887, 0], ["In", "4a", 0, 0, 0.25]], "relaxed_in": "r²SCAN", "starting_structure": "a calculated one from the Alexandria database"}, "values": {"sites": {"Ba1": {"Vzz_1e21_V_per_m2": -1.82, "asymmetry": 0.0, "isotope": "137Ba", "quadrupole_coupling_size_MHz": 10.4, "highest_NQR_line_MHz": 5.18}, "Ba2": {"Vzz_1e21_V_per_m2": -4.37, "asymmetry": 0.36, "isotope": "137Ba", "quadrupole_coupling_size_MHz": 24.9, "highest_NQR_line_MHz": 12.7}, "Ag": {"Vzz_1e21_V_per_m2": 6.33, "asymmetry": 0.92}, "In": {"Vzz_1e21_V_per_m2": 1.31, "asymmetry": 0.0, "Vzz_axis": "along c", "isotope": "115In", "quadrupole_coupling_size_MHz": 24.5, "highest_NQR_line_MHz": 4.09}}}, "ground_state": {"method": "r²SCAN", "program": "dft", "energy_above_hull_meV_per_atom": 10, "magnetic_order": "ferromagnetic", "kind_of_order_is_decided_in_this_method": false}, "notes_on_the_results": {"notes": ["By Löwdin's projections, In's p orbital along the axis of Vzz holds 0.82 electrons, and the two across it 0.83 each on average. These counts move charge from anions to cations, so they compare only between sites with like neighbours, and to about 0.03 electron. In our tests an imbalance of under 0.2 electron followed the gradient poorly.", "At Ba1, Ba2 and Ag, a coarser mesh of k-points may change the gradient by up to a quarter, or by 0.04 × 10²¹ V/m² where it is small.", "Where the asymmetry is near 1, Vzz's sign and axis say little.", "The remaining notes are on the crystal's structure and ground state.", "The magnetic order is undecided, since no order with opposed spins was tried. DFT often gives a metal weak moments that the real one lacks, so this one's may not be real."]}, "run_times": {"this_property": ["r²SCAN single point with electric field gradients, 2 runs (16 atoms, spin-polarised): 66 s (147 k-points) and 2.2 min (288 k-points) on 16 vCPUs (AMD EPYC).", "r²SCAN single point (16 atoms, 147 k-points, spin-polarised): 80 s on 16 vCPUs (AMD EPYC).", "Together these used 74 vCPU-minutes."]}}